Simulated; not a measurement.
{"formula": "Re4O9Cl8", "space_group": "P-1", "property": "effective masses", "method": {"name": "r²SCAN+rVV10 without spin–orbit coupling or phonons, as the bare bands' conductivity masses, averaged over each edge's carriers at 300 K", "program": "The DFT code and BoltzTraP2 26.3.1"}, "notes": ["A carrier's mass is the harmonic mean over directions.", "The distance to the next band is the least at one k-point, among the states within 0.1 eV of the edge.", "A density-of-states mass gives the effective density of states at 300 K, and can lie under the conductivity mass where a band isn't parabolic.", "Spin–orbit coupling on its heavy atoms can change the masses markedly.", "Values are capped at 50 mₑ. A heavier mass is only rough, and the interpolation's noise can make it far too light.", "Coordinates of k are in the reciprocal axes of the conventional cell."], "caution": "The crystal's structure or ground state is in some doubt; see the notes after the results.", "structure": {"cell": {"a": 5.892, "b": 6.015, "c": 12.574, "alpha": 76.68, "beta": 88.55, "gamma": 84.24}, "sites": [["Re", "2i", 0.1291, 0.6702, 0.3506], ["Re", "2i", 0.1521, 0.8961, 0.8886], ["O", "1a", 0, 0, 0], ["O", "2i", 0.1028, 0.7992, 0.2137], ["O", "2i", 0.1294, 0.4017, 0.598], ["O", "2i", 0.3086, 0.4289, 0.3638], ["O", "2i", 0.3319, 0.6879, 0.9582], ["Cl", "2i", 0.1581, 0.2934, 0.1334], ["Cl", "2i", 0.2514, 0.856, 0.7138], ["Cl", "2i", 0.2741, 0.901, 0.4375], ["Cl", "2i", 0.3701, 0.2027, 0.855]], "relaxed_in": "r²SCAN+rVV10", "starting_structure": "a calculated one from the Materials Project"}, "values": {"electron_mass_mₑ": 32, "electron_masses_by_direction_mₑ": {"at 9° from [110]": 19, "at 8° from [1−10]": 25, "normal to the ab plane": "over 50"}, "electron_density_of_states_mass_mₑ": 12, "effective_density_of_conduction_states_at_300_K_per_cm3": 1e+21, "conduction_bottom_at": "zone-boundary point k = (0.5, 0.5, 0.5)", "distance_to_the_next_conduction_band_eV": 0.08, "hole_mass_mₑ": "over 50", "hole_masses_by_direction_mₑ": {"at 12° from a": "over 50", "at 19° from b": "over 50", "at 8° from the normal to the ab plane": "over 50"}, "hole_density_of_states_mass_mₑ": 22, "effective_density_of_valence_states_at_300_K_per_cm3": 2.5e+21, "valence_top_at": "Γ", "distance_to_the_next_valence_band_eV": 1.28}, "ground_state": {"method": "r²SCAN+rVV10", "program": "dft", "energy_above_hull_meV_per_atom": 15, "magnetic_order": "none"}, "notes_on_the_results": {"notes": ["Electrons, whose edge lies at the zone-boundary point k = (0.5, 0.5, 0.5): 19.2 mₑ at 9° from [110], 24.8 at 8° from [1−10] and 450 normal to the ab plane, with a harmonic mean of 31.7. Their density-of-states mass, with all bands and valleys, is 11.8 mₑ. At the edge's own wavevector, the next band lies 0.28 eV higher. Among the states within 0.1 eV of the edge, that vertical distance falls to about 0.08 eV.", "Holes, whose edge lies at Γ: 52 mₑ at 12° from a, 120 at 19° from b and 460 at 8° from the normal to the ab plane, with a harmonic mean of 100. Their density-of-states mass, with all bands and valleys, is 21.6 mₑ. At the edge's own wavevector, the next band lies 1.33 eV lower. Among the states within 0.1 eV of the edge, that vertical distance falls to about 1.28 eV.", "The remaining notes are on the crystal's structure and ground state.", "In our tests on crystals of molecules, so narrow a gap in r²SCAN+rVV10 was typically 25 to 40% narrower than HSE06's."], "on_the_method": {"known_error": "We have no test on crystals of molecules or on bands as narrow as its electrons' and holes', whose masses depend strongly on the functional, and whose real carriers often hop as small polarons."}}, "run_times": {"this_property": ["r²SCAN+rVV10 single point with band energies, 5 runs (21 atoms, 24 k-points): from 6 s (bands at 1 k-point) to 72 s (bands at 320 k-points) on 16 vCPUs, summing to 2.5 min.", "BoltzTraP2, band interpolation and Boltzmann transport (21 atoms, 6 bands, 211 irreducible k-points): 4 s on 4 vCPUs (AMD EPYC).", "Together these used 39 vCPU-minutes."]}}